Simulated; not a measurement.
{"what": "the B 1s, Si 2p and O 1s XPS lines at a defect", "defect": "a dangling bond on Si, backed by three Si (a model of the Pb1 centre)", "passivant": "B in place of the Si", "place": "0.7 Å into the Si from interface 2, Si(001) under SiO₂", "stack": "SiO₂ on Si(001)", "series": ["XPS lines: one dangling bond's passivants (at H136, a dangling bond on Si, backed by three Si (a model of the Pb1 centre)) in a stack of SiO₂ on Si(001), by the passivant", "XPS lines: B in place of the Si on the dangling bonds in a stack of SiO₂ on Si(001)"], "model": "The clean cell has 258 atoms and is 12.2 × 12.2 Å in the plane. It repeats 18 Å of Si and 12 Å of amorphous SiO₂, with no vacuum. In the plane the Si has r²SCAN's lattice constant (a = 5.444 Å). The film is one small, fully bonded network of about 2.3 g/cm³, which stands in for the glass. The channel's atoms with one, two and three bonds to O number 2, 6 and 2 at interface 1, and 4, 5 and 2 at interface 2. The cell is one of 48 networks that were annealed by switching bonds under a model of springs, with six H atoms on chosen sorts of site. The learned potential PET-MAD relaxed the lowest, and r²SCAN chose among eight for a low energy, a clean gap, a small field in the channel and a usual density. The cell was aged until 47 anneals and pushes with PET-MAD proposed nothing that r²SCAN put 0.01 eV lower. r²SCAN then relaxed its atoms and its period. A real interface has many local structures, and this is only one.", "method": "XPS binding energies by ΔSCF in VASP 6.6.1, with plane waves to 420 eV and PAW potentials, in the screened hybrid HSE06, the meta-GGA r²SCAN and the GGA PBEsol, each self-consistent. A binding energy is the total energy with one core electron taken from one atom, less the ground state's, with the atoms held. The valence electrons relax about the hole. The hole is spherical and has no spin, and the other core electrons are frozen, so there are no multiplets, spin–orbit splittings, satellites or widths. The structures were relaxed beforehand in our DFT code's HSE06. The runs have the one k-point (¼, ¼, ¼). The electron leaves the cell, and the hole's periodic images are removed by this study's own solution of Komsa and Pasquarello's model, with the layers' calculated optical permittivities. That leaves a lone hole at its nearest interface, with the thick layer on each side going on for ever, and with any layer of under 8.5 Å between them as it is. No layer has free carriers. The defect has the lowest form that a search found near its site, from starts that were built by rule or proposed by learned potentials. It's named as it was built, and its bonds show what it became. Only a few of the added and near atoms have a hole. Most near ones were picked for a bond to an added atom or for the largest change of their potential in our DFT code, so they aren't typical. Each charge has the spin that a search for lower electronic states found in our DFT code, and keeps it with the hole. Of the charges that stayed at the defect, those given are up to three that HSE06 has lowest as the Fermi level crosses the gap of Si, with the one at its top, and the neutral one of a bare O vacancy. None under −4 was tried, and those over +4 only for some impurities and added protons. The defect's own images are removed by that model too, with static permittivities, and its cell is lined up with the clean stack at the far atoms. The PAW files are B_GW, H, O and Si_GW. VASP's warning from BRMIX comes once, as a charged cell's run starts from neutral atoms' densities, and is harmless there. Where mixing didn't settle, a run went on by direct minimisation, and any error from FEXCP is that first try's.", "known_errors": "Against measurements, this study's HSE06 values (r²SCAN's at metals) were off on average by 0.32 eV (28.4%) in 55 shifts of atoms at interfaces or defects (with the right sign in 50 of the 51 of 0.3 eV or more), 0.33 eV (12.1%) in 16 shifts between layers (with the right sign in 16 of the 16 of 0.3 eV or more) and 0.42 eV (42% of a typical shift of 1 eV) in 38 lines counted from another element's or from a metal's Fermi level. Our marks are 25% with nine right signs in ten for each of the first two groups, and 0.5 eV for the third. By those, the first misses. Without GeO₂'s values, whose miss led us to change Ge's PAW file, the first group was 0.29 eV (26.6%) off, and the first misses. 49 more measured values have no calculated one. A measured peak's assignment to a bonding is itself often inferred, and some were measured on another shell, as Ga's and Ge's 3d. Of the shifts in the first two groups, Si's 36 were 0.20 eV (10.8%) off; O's 12 were 0.50 eV (32.1%) off. As a test of the frozen core, HSE06's shifts between gas molecules were set against all-electron ΔSCF in PySCF: B 1s was, in one shift, 0.33 eV (7%) too large; Si 2p was, on average over 5 shifts, 0.26 eV (12%) too large; O 1s was, on average over 15 shifts, 0.02 eV (1%) off. In r²SCAN, a cell of twice the area moved six shifts in three clean stacks by up to 0.04 eV (4% of a shift of 1 eV), and a 4 × 4 mesh of k-points by up to 0.01. A shift between two layers includes this model's interface dipole. Its error can only be judged from the band offsets, which have the functional's own error too. In our DFT code's HSE06 its barrier for holes from Si into amorphous SiO₂, as a mean over its interfaces, is 0.74 eV (17%) under the median of 4 laboratories' measurements. Over this study's defects the size checks average 0.02, 0.03 and 0.07 eV at charges 0, ±1 and ±2 (about 9, 3 and 6% of the initial-state changes), though far-reaching forms have none. At ±3 and ±4, where few have one, the correction for the defect's images averages 0.4 eV (25%). No higher charge has one, so those are the least sure. ", "notes": ["An unpaired electron splits the lines of the atoms that it lies on, and the values are of the mean.", "No value is given where it wasn't run, as r²SCAN's hole had drawn electrons into an empty level. That is so in HSE06 for B259 in charge 0.", "No value is given where the hole pulls an empty level under the filled ones, and draws electrons into it, which sudden photoemission need not do. That is so in r²SCAN and PBEsol for B259 in charge 0."], "conventions": "A shift is positive where the binding energy is higher, and counts from a layer's mean line in the clean stack: Si 2p from that of the Si and O 1s from that of the amorphous SiO₂. A mean line is that of the layer's regular inner atoms, with their mean initial state and the mean screening of up to three of them. A shift's initial-state part is that of the core's Kohn–Sham level in the ground state, and its final-state part is the rest, which comes from how the hole is screened. Each binding energy is calculated as a difference from the same line in a gas, and put on an absolute scale by the measured B 1s at 202.85 eV in BF₃ (as given in Beach, Lawrence Berkeley Laboratory report LBL-19459, 1985), Si 2p at 107.3 eV in SiH₄ (as given in Ozaki, arXiv:1607.05544, 2016) and O 1s at 539.9 eV in H₂O (as given in Huang, J. Chem. Theory Comput., 20, 7990, 2024). A shift uses no measured value. The valence edge of Si is its bulk's, at the layer's middle in the clean stack, in each functional's own bands, and a crystal's includes spin–orbit coupling. Its distance from this cell's last filled level is our DFT code's, with r²SCAN's for PBEsol. A measurement from the Fermi level is higher by that level's height over the edge. An IAO charge is an atom's charge in our DFT code's intrinsic atomic orbitals, in HSE06, without the hole. Atoms keep their numbers in the clean stack. A depth counts from the plane that divides two layers, which an interface's own atoms can lie on either side of. Both interfaces are Si(001) under SiO₂. Added atoms follow the last. A change is an atom's binding energy with the defect, less its own in the clean stack. Places in Å count from the defect's centre, with z across the layers.", "mean_lines_of_the_clean_stack": [{"line": "Si 2p", "layer": "Si", "inner_atoms": 90, "of_which_a_hole_counts_in_the_mean": 1, "shift_eV": "the zero", "Si 2p binding energy from the valence edge of Si, eV": {"HSE06": 99.15, "r²SCAN": 99.29, "PBEsol": 99.62}, "standard_deviation_of_their_initial_state_shifts_in_PBEsol_eV": 0.07, "slope_of_the_layer's_initial_state_shifts_along_z_in_PBEsol_eV_per_nm": 0.03, "part of the line that is screening by the other layers, in the continuum model, eV": 0.02}, {"line": "Si 2p", "layer": "amorphous SiO₂", "inner_atoms": 23, "of_which_a_hole_counts_in_the_mean": 3, "shift_eV": {"HSE06": 4.09, "r²SCAN": 4.21, "PBEsol": 3.82}, "Si 2p binding energy from the valence edge of Si, eV": {"HSE06": 103.24, "r²SCAN": 103.5, "PBEsol": 103.43}, "standard_deviation_of_their_initial_state_shifts_in_PBEsol_eV": 0.13, "slope_of_the_layer's_initial_state_shifts_along_z_in_PBEsol_eV_per_nm": 0.11, "part of the line that is screening by the other layers, in the continuum model, eV": -0.22}, {"line": "O 1s", "layer": "amorphous SiO₂", "inner_atoms": 42, "of_which_a_hole_counts_in_the_mean": 3, "shift_eV": "the zero", "O 1s binding energy from the valence edge of Si, eV": {"HSE06": 532.3, "r²SCAN": 532.63, "PBEsol": 532.79}, "standard_deviation_of_their_initial_state_shifts_in_PBEsol_eV": 0.1, "slope_of_the_layer's_initial_state_shifts_along_z_in_PBEsol_eV_per_nm": 0.11, "part of the line that is screening by the other layers, in the continuum model, eV": -0.22}], "the_same_atoms_in_the_clean_stack": [{"atom": "Si8", "place": "0.1 Å into the Si from interface 2", "bonds_angstrom": {"O134": 1.606, "O135": 1.61, "O235": 1.623, "Si7": 2.403}, "iao_charge": 1.45, "Si 2p shift, eV": {"HSE06": 2.28, "r²SCAN": 2.36, "PBEsol": 2.08}, "parts_of_PBEsol's_shift_eV": {"initial_state": 0.91, "final_state": 1.17}}, {"atom": "O134", "place": "1.0 Å into the Si from interface 2", "bonds_angstrom": {"Si8": 1.606, "Si19": 1.636}, "bond_angles_degrees": [152], "iao_charge": -0.91, "O 1s shift, eV": {"HSE06": -1.48, "r²SCAN": -1.46, "PBEsol": -1.44}, "parts_of_PBEsol's_shift_eV": {"initial_state": -0.13, "final_state": -1.31}}], "with_the_defect": [{"charge": "0", "net_spin_moment_mu_B": 0, "Fermi levels at which our DFT code's HSE06 has it lowest of the charges that stayed at the defect, in eV over the valence edge of Si where that layer comes nearest, in a gap of 1.13 eV": [0.0, 0.94], "place": "1.1 Å into the Si from interface 2", "new_bonds_angstrom": {"Si8–B259": 2.09, "Si16–B259": 2.05, "Si17–B259": 2.03}, "atoms_with_a_hole": [{"atom": "B259", "which": "added", "place": "1.1 Å into the Si from interface 2", "bonds_angstrom": {"Si17": 2.028, "Si16": 2.048, "Si8": 2.091}, "bond_angles_degrees": [118, 118, 119], "iao_charge": -0.5}, {"atom": "Si8", "which": "bonded to the added B", "place": "0.3 Å into the Si from interface 2", "bonds_angstrom": {"O134": 1.615, "O135": 1.615, "O235": 1.62, "B259": 2.091}, "iao_charge": 1.55, "Si 2p shift, eV": {"HSE06": 2.2, "r²SCAN": 2.24, "PBEsol": 1.91}, "parts_of_PBEsol's_shift_eV": {"initial_state": 0.73, "final_state": 1.18}, "change_eV": {"HSE06": -0.08, "r²SCAN": -0.12, "PBEsol": -0.17}, "parts_of_PBEsol's_change_eV": {"initial_state": -0.18, "final_state": 0.01}}, {"atom": "O134", "which": "3.1 Å from the defect's centre", "place": "1.0 Å into the Si from interface 2", "bonds_angstrom": {"Si8": 1.615, "Si19": 1.633}, "bond_angles_degrees": [147], "iao_charge": -0.9, "O 1s shift, eV": {"HSE06": -1.63, "r²SCAN": -1.64, "PBEsol": -1.62}, "parts_of_PBEsol's_shift_eV": {"initial_state": -0.27, "final_state": -1.35}, "change_eV": {"HSE06": -0.16, "r²SCAN": -0.18, "PBEsol": -0.19}, "parts_of_PBEsol's_change_eV": {"initial_state": -0.14, "final_state": -0.05}}], "near_atoms_angstrom": {"B259": [0.0, 0.0, 0.0], "Si17": [-1.2, 1.46, 0.74], "Si16": [-0.2, -1.89, 0.76], "Si8": [1.83, 0.56, -0.85], "O134": [2.45, 1.84, -0.08], "O135": [2.96, -0.55, -0.58], "Si27": [1.65, -1.53, 2.23], "Si28": [0.43, 2.2, 2.32], "O235": [1.97, 0.86, -2.44], "Si37": [1.07, 0.32, 3.57], "Si20": [3.52, -1.22, 0.83], "O209": [1.05, -2.27, -2.91], "Si23": [-3.17, 0.89, 2.01], "Si19": [2.27, 2.94, 1.11], "Si25": [-2.04, -2.6, 2.09], "Si6": [0.08, -3.94, -0.44], "Si4": [-2.05, 3.38, -0.41]}, "PBEsol's initial-state changes of the near atoms' lines, with no hole, eV": {"Si17 2p": 0.08, "Si16 2p": 0.04, "Si8 2p": -0.18, "O134 1s": -0.14, "O135 1s": -0.17, "Si27 2p": 0.04, "Si28 2p": 0.1, "O235 1s": -0.13, "Si37 2p": -0.03, "Si20 2p": -0.07, "O209 1s": -0.06, "Si23 2p": -0.03, "Si19 2p": -0.04, "Si25 2p": -0.04, "Si6 2p": 0.1, "Si4 2p": 0.12}}, {"charge": "−1", "net_spin_moment_mu_B": 1, "hirshfeld_spins_in_dft's_HSE06": {"B259": 0.45}, "Fermi levels at which our DFT code's HSE06 has it lowest of the charges that stayed at the defect, in eV over the valence edge of Si where that layer comes nearest, in a gap of 1.13 eV": [0.94, 1.13], "place": "1.0 Å into the Si from interface 2", "new_bonds_angstrom": {"Si8–B259": 2.02, "Si16–B259": 2.02, "Si17–B259": 2.01}, "atoms_with_a_hole": [{"atom": "B259", "which": "added", "place": "1.0 Å into the Si from interface 2", "bonds_angstrom": {"Si17": 2.005, "Si16": 2.019, "Si8": 2.022}, "bond_angles_degrees": [117, 117, 118], "iao_charge": -0.83, "B 1s binding energy from the valence edge of Si, eV": {"HSE06": 186.66, "r²SCAN": 186.92, "PBEsol": 187.8}}, {"atom": "Si8", "which": "bonded to the added B", "place": "0.3 Å into the Si from interface 2", "bonds_angstrom": {"O135": 1.629, "O134": 1.632, "O235": 1.645, "B259": 2.022}, "iao_charge": 1.51, "Si 2p shift, eV": {"HSE06": 1.34, "r²SCAN": 1.45, "PBEsol": 1.28}, "parts_of_PBEsol's_shift_eV": {"initial_state": 0.15, "final_state": 1.13}, "change_eV": {"HSE06": -0.93, "r²SCAN": -0.91, "PBEsol": -0.8}, "parts_of_PBEsol's_change_eV": {"initial_state": -0.76, "final_state": -0.04}}, {"atom": "O134", "which": "3.1 Å from the defect's centre", "place": "1.0 Å into the Si from interface 2", "bonds_angstrom": {"Si19": 1.627, "Si8": 1.632}, "bond_angles_degrees": [144], "iao_charge": -0.9, "O 1s shift, eV": {"HSE06": -2.3, "r²SCAN": -2.26, "PBEsol": -2.14}, "parts_of_PBEsol's_shift_eV": {"initial_state": -0.78, "final_state": -1.36}, "change_eV": {"HSE06": -0.82, "r²SCAN": -0.8, "PBEsol": -0.71}, "parts_of_PBEsol's_change_eV": {"initial_state": -0.65, "final_state": -0.06}}], "near_atoms_angstrom": {"B259": [0.0, 0.0, 0.0], "Si17": [-1.15, 1.44, 0.79], "Si16": [-0.17, -1.84, 0.8], "Si8": [1.79, 0.55, -0.76], "O135": [2.98, -0.53, -0.48], "O134": [2.44, 1.87, -0.05], "O235": [2.03, 0.84, -2.36], "Si27": [1.64, -1.56, 2.3], "Si28": [0.4, 2.21, 2.39], "Si37": [1.07, 0.32, 3.62], "O209": [1.07, -2.29, -2.84], "Si20": [3.51, -1.21, 0.92], "Si23": [-3.13, 0.9, 2.07], "Si19": [2.26, 2.93, 1.18], "Si25": [-1.99, -2.58, 2.16], "Si4": [-2.03, 3.35, -0.32], "Si6": [0.08, -3.92, -0.33]}, "PBEsol's initial-state changes of the near atoms' lines, with no hole, eV": {"Si17 2p": -0.46, "Si16 2p": -0.48, "Si8 2p": -0.76, "O135 1s": -0.65, "O134 1s": -0.65, "O235 1s": -0.68, "Si27 2p": -0.43, "Si28 2p": -0.4, "Si37 2p": -0.36, "O209 1s": -0.39, "Si20 2p": -0.43, "Si23 2p": -0.34, "Si19 2p": -0.39, "Si25 2p": -0.34, "Si4 2p": -0.31, "Si6 2p": -0.31}}], "agreement_of_the_functionals_on_the_changes": {"margin": 0.1, "all methods": {"on_each_atom's_sign": {"agree": 3, "disagree": 0, "too_close_to_tell": 1}, "on_each_pair's_order": {"agree": 4, "disagree": 0, "too_close_to_tell": 2}}, "r²SCAN against HSE06": {"on_each_atom's_sign": {"agree": 3, "disagree": 0, "too_close_to_tell": 1}, "on_each_pair's_order": {"agree": 5, "disagree": 0, "too_close_to_tell": 1}, "mean_difference": -0.005, "mean_absolute_difference_as_percent_of_the_mean_size": 5.0, "mean_absolute_difference_in_changes_between_atoms_as_percent_of_their_mean_size": 6.9}, "PBEsol against HSE06": {"on_each_atom's_sign": {"agree": 3, "disagree": 0, "too_close_to_tell": 1}, "on_each_pair's_order": {"agree": 4, "disagree": 0, "too_close_to_tell": 2}, "mean_difference": 0.03, "mean_absolute_difference_as_percent_of_the_mean_size": 18.1, "mean_absolute_difference_in_changes_between_atoms_as_percent_of_their_mean_size": 24.9}}, "median minutes for one hole on 32 CPUs, with each functional starting from the last one's orbitals": {"PBEsol": 4.8, "r²SCAN": 6.0, "HSE06": 23.4}, "run_times": ["single points of the ground state in VASP, in PBEsol, then r²SCAN, then HSE06, 3 runs (257 to 258 atoms): 2,171 to 3,867 s each on 32 vCPUs (AMD EPYC, Intel Xeon).", "single points with a core hole in VASP, in PBEsol, then r²SCAN, then HSE06, 14 runs (257 to 258 atoms): 1,548 to 3,918 s each on 32 vCPUs (AMD EPYC, Intel Xeon).", "single points with a core hole in VASP, in PBEsol, then r²SCAN, 2 runs (257 atoms): 938 to 964 s each on 32 vCPUs (AMD EPYC, Intel Xeon)."]}